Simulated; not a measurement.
{"material": "amorphous SiO₂/largely crystalline HfO₂ with an oxide layer of 75% Y and 25% Li", "family": "dipole layers between amorphous silica and largely crystalline hafnia", "design": {"dopant": "Li", "codopant": "Y", "share": 75}, "added_cations_1e14_per_cm2": {"Li": 1.81, "Y": 5.44}, "method": "Learned potentials made this structure. NEP89 quenched the two films, and PET-MAD relaxed them, and then, with every mass set to 25 u, melted the middle of the stack at 5000 K, held it at 3200 K for 4.5 ps, cooled it to 1400 K in 9 ps and then to 100 K, and relaxed it. r²SCAN at 500 eV (PAW, Γ point, dipole correction) then relaxed it for up to 12 steps, towards 0.12 eV/Å. Atoms tagged 0 stayed where the potentials put them, and those tagged 2 moved as one body. The undoped stacks' and crystalline oxides' values were calculated beforehand in the DFT code, with the same PAW files. A threshold shift is the vacuum step of a blank, which is the same stack with a layer of HfO₂, less this stack's.", "check_against_measurements": "This method missed its check: for six elements, differences between mean shifts were 0.32 V off, where 0.25 was allowed and predicting no change gives 0.44. That supports a large change's direction, and not its size. The other quantities are unchecked. No measured shift was compared for Li. Measured with Y alone, in other stacks: −0.14 V for 0.1 nm of its oxide, and −0.22 V for 0.7 nm (Zheng et al., IEEE Transactions on Electron Devices, 2022).", "limits": "There is no silicon channel, gate metal or fixed charge, and the layer was put at the interface by hand. The potentials have no explicit long-range electrostatics. PET-MAD's energies favour large dipoles more than r²SCAN's do, so it probably exaggerates differences between layers. The slab's free faces can set its gap. The melt's height is fixed by an assumed volume for each oxide, which the added thickness mostly repeats.", "note": "This is one small glass. Its step scatters from glass to glass by 0.6 to 1.2 V, depending on the layer, so only the mean of many is a prediction. A state's shares are as the DFT code divides it among the atoms, and another division would give other shares.", "zero_of_the_shifts": "The blank only adds HfO₂ to HfO₂, which should shift nothing, yet its vacuum step lies 0.26 ± 0.05 V from that of the stack with no layer, for an unknown cause. So the zero of these shifts is unsure by about that much, and those from the blank were mostly more negative than the measured ones.", "threshold_shift_of_all_cells_V": {"mean": -0.529, "standard_error": 0.073, "cells": 128, "mean_from_the_stack_with_no_layer": -0.265}, "r2SCAN": {"vacuum_step_hafnia_less_silica_eV": -2.409, "slab_gap_eV": 3.866, "highest_filled_state_shares": {"O": 0.96, "Si": 0.03, "Hf": 0.0, "Y": 0.01, "Li": 0.0}, "lowest_empty_state_shares": {"O": 0.39, "Si": 0.0, "Hf": 0.59, "Y": 0.01, "Li": 0.01}, "threshold_shift_V": 0.947, "largest_force_left_eV_per_angstrom": 0.051, "dopants": {"Li": {"effective_coordination_number": 3.77, "oxygen_bond_angstrom": 1.998, "share_of_its_oxygens_on_Si": 0.12, "share_of_its_oxygens_on_Hf": 0.88}, "Y": {"effective_coordination_number": 5.03, "oxygen_bond_angstrom": 2.278, "share_of_its_oxygens_on_Si": 0.62, "share_of_its_oxygens_on_Hf": 0.46}}, "Si_O_Si_bridges": 40, "oxygens_on_one_Si": 16, "O_O_bonds": 0}, "structure_from_the_learned_potentials": {"cell_angstrom": [10.5, 10.5, 29.0], "elements": "O Si O O O O O O O O O O O Si Si Si O O Si Si O O O O Si Si O Si Si O Si O Si O O O O Si O Si Si O O O Si O O O O O Si O O O O O O O Si O Si O Si O O Si Si Si Si O O O Hf O O Hf Hf O O O O O O O O O O O O Hf O O O Hf O Hf O O O O O O Hf O Hf O O Hf Hf Hf O O Hf O O O Hf Hf O O O O Hf O Hf Hf O Hf O Hf O Hf O O Hf Hf O O O Hf O O O Hf O Y O Li O Y O Y O O Y O O Y Li O Y O", "tags": "011001110001000011001101111100011001001110000010100101100001111000110011111211222221112122211112112122211122112122221122112121221122211222111212111111111111111111", "positions_angstrom": [[9.02, 7.674, 6.108], [9.891, 8.299, 11.213], [0.032, 4.984, 16.209], [6.569, 7.898, 8.718], [5.704, 0.952, 7.76], [1.981, 9.126, 17.666], [5.366, 8.521, 11.698], [2.632, 1.58, 9.944], [7.184, 9.766, 6.171], [5.627, 4.313, 5.542], [6.888, 3.154, 7.427], [8.692, 2.628, 11.992], [9.786, 10.264, 6.068], [10.114, 6.482, 6.446], [3.222, 9.884, 6.389], [6.782, 3.162, 5.799], [4.387, 6.206, 12.839], [0.854, 7.579, 16.048], [4.653, 4.762, 6.808], [9.652, 3.538, 6.083], [3.237, 7.296, 10.76], [0.624, 7.486, 10.536], [3.261, 10.345, 7.941], [5.873, 2.689, 9.792], [4.674, 7.032, 11.469], [2.041, 7.844, 9.818], [2.019, 9.476, 9.835], [8.586, 6.547, 13.271], [9.175, 4.836, 8.705], [6.327, 1.685, 5.308], [5.993, 0.391, 6.236], [6.886, 10.036, 10.029], [2.123, 7.519, 17.159], [0.166, 2.249, 5.941], [3.303, 5.57, 6.384], [1.538, 5.936, 14.118], [5.41, 5.811, 7.774], [2.508, 6.942, 6.801], [2.443, 10.41, 14.987], [3.415, 1.553, 11.365], [7.709, 8.82, 9.352], [2.224, 7.022, 8.393], [3.272, 8.268, 6.308], [9.987, 6.098, 8.039], [8.67, 9.215, 6.599], [1.891, 0.118, 5.767], [8.514, 7.931, 10.418], [4.352, 3.371, 7.645], [4.733, 0.579, 11.256], [10.084, 5.055, 5.636], [0.534, 0.724, 6.471], [9.713, 4.322, 10.135], [1.067, 7.062, 6.089], [2.444, 0.832, 12.447], [5.621, 6.172, 10.439], [8.748, 9.251, 8.22], [8.274, 3.358, 5.227], [9.363, 3.619, 7.666], [5.638, 2.512, 8.233], [3.939, 2.974, 11.889], [5.943, 9.982, 11.342], [9.346, 6.478, 14.78], [9.702, 3.952, 11.733], [4.597, 10.316, 5.668], [0.81, 0.624, 8.1], [6.348, 6.304, 8.974], [1.886, 1.036, 13.931], [0.454, 6.178, 15.208], [2.168, 0.381, 8.99], [7.698, 5.417, 8.969], [3.548, 7.546, 16.387], [0.7, 3.8, 12.265], [8.876, 4.975, 19.652], [5.649, 9.604, 15.182], [7.376, 3.566, 20.126], [1.982, 0.84, 23.34], [2.19, 9.825, 19.584], [2.074, 3.762, 17.95], [3.731, 7.239, 23.772], [3.731, 10.046, 23.713], [7.23, 10.048, 23.72], [7.233, 1.989, 23.771], [3.732, 4.796, 23.718], [9.347, 1.456, 18.875], [9.024, 6.501, 18.281], [7.006, 4.586, 15.568], [8.972, 4.843, 21.764], [0.207, 4.153, 19.988], [8.981, 7.564, 21.957], [8.981, 0.842, 23.343], [5.48, 10.091, 21.759], [8.724, 3.936, 17.89], [3.724, 8.759, 20.152], [7.51, 2.341, 18.369], [7.072, 1.355, 16.639], [1.982, 6.091, 23.345], [1.678, 6.582, 18.371], [4.18, 1.679, 16.425], [8.971, 10.092, 21.759], [1.065, 1.281, 17.056], [7.23, 4.798, 23.726], [5.481, 4.842, 21.763], [5.483, 0.841, 23.344], [6.921, 6.044, 19.588], [5.374, 10.114, 19.646], [3.694, 0.482, 18.922], [3.732, 1.987, 23.77], [0.232, 3.427, 22.245], [8.529, 5.47, 16.481], [2.258, 4.961, 19.473], [1.979, 4.838, 21.762], [8.783, 9.985, 14.998], [3.734, 8.676, 22.242], [1.982, 2.312, 21.953], [5.482, 7.564, 21.959], [1.979, 10.087, 21.757], [2.424, 2.545, 16.492], [7.296, 7.628, 18.45], [0.23, 10.046, 23.71], [0.233, 7.239, 23.77], [3.721, 3.582, 20.192], [7.067, 7.098, 16.541], [0.232, 8.676, 22.241], [5.843, 3.491, 17.929], [7.232, 3.432, 22.247], [8.908, 10.23, 19.634], [7.233, 7.24, 23.773], [3.732, 3.428, 22.244], [0.214, 9.335, 20.015], [5.611, 3.075, 15.715], [0.234, 1.987, 23.769], [8.98, 6.093, 23.348], [5.484, 2.314, 21.959], [6.926, 0.851, 19.587], [7.286, 9.912, 16.222], [5.483, 6.092, 23.348], [8.982, 2.316, 21.956], [0.231, 4.797, 23.716], [5.818, 9.201, 17.907], [5.382, 4.604, 19.582], [7.238, 8.866, 20.134], [1.982, 7.561, 21.955], [4.047, 5.881, 19.108], [7.231, 8.681, 22.245], [9.555, 7.713, 12.692], [3.977, 9.872, 16.512], [7.065, 6.832, 13.59], [0.172, 2.789, 18.349], [8.575, 9.301, 17.829], [6.344, 2.604, 11.842], [2.196, 2.563, 14.458], [5.4, 6.386, 14.916], [4.231, 4.404, 15.188], [6.864, 0.227, 12.46], [9.063, 0.535, 12.841], [10.007, 9.884, 11.373], [0.31, 0.787, 14.1], [0.32, 10.022, 15.967], [5.651, 0.447, 13.893], [5.944, 2.276, 13.98], [2.658, 4.421, 13.141], [8.833, 5.152, 12.488]]}, "structure_after_r2SCAN": {"cell_angstrom": [10.5, 10.5, 29.0], "elements": "O Si O O O O O O O O O O O Si Si Si O O Si Si O O O O Si Si O Si Si O Si O Si O O O O Si O Si Si O O O Si O O O O O Si O O O O O O O Si O Si O Si O O Si Si Si Si O O O Hf O O Hf Hf O O O O O O O O O O O O Hf O O O Hf O Hf O O O O O O Hf O Hf O O Hf Hf Hf O O Hf O O O Hf Hf O O O O Hf O Hf Hf O Hf O Hf O Hf O O Hf Hf O O O Hf O O O Hf O Y O Li O Y O Y O O Y O O Y Li O Y O", "tags": "011001110001000011001101111100011001001110000010100101100001111000110011111211222221112122211112112122211122112122221122112121221122211222111212111111111111111111", "positions_angstrom": [[9.02, 7.674, 6.108], [9.912, 8.318, 11.201], [0.144, 5.135, 16.308], [6.569, 7.898, 8.718], [5.704, 0.952, 7.76], [2.076, 9.344, 17.677], [5.402, 8.554, 11.726], [2.682, 1.592, 9.907], [7.184, 9.766, 6.171], [5.627, 4.313, 5.542], [6.888, 3.154, 7.427], [8.738, 2.675, 12.003], [9.786, 10.264, 6.068], [10.114, 6.482, 6.446], [3.222, 9.884, 6.389], [6.782, 3.162, 5.799], [4.443, 6.237, 12.862], [0.974, 7.712, 16.057], [4.653, 4.762, 6.808], [9.652, 3.538, 6.083], [3.265, 7.306, 10.774], [0.654, 7.49, 10.556], [3.261, 10.345, 7.941], [5.894, 2.698, 9.787], [4.712, 7.068, 11.485], [2.063, 7.848, 9.819], [2.034, 9.48, 9.842], [8.652, 6.594, 13.314], [9.175, 4.836, 8.705], [6.327, 1.685, 5.308], [5.993, 0.391, 6.236], [6.939, 10.03, 10.05], [2.222, 7.723, 17.181], [0.166, 2.249, 5.941], [3.303, 5.57, 6.384], [1.659, 5.936, 14.199], [5.41, 5.811, 7.774], [2.508, 6.942, 6.801], [2.573, 10.531, 14.946], [3.495, 1.59, 11.312], [7.724, 8.804, 9.353], [2.224, 7.022, 8.393], [3.272, 8.268, 6.308], [9.987, 6.098, 8.039], [8.67, 9.215, 6.599], [1.891, 0.118, 5.767], [8.543, 7.915, 10.41], [4.352, 3.371, 7.645], [4.818, 0.624, 11.244], [10.084, 5.055, 5.636], [0.534, 0.724, 6.471], [9.711, 4.352, 10.14], [1.067, 7.062, 6.089], [2.539, 0.873, 12.402], [5.641, 6.19, 10.455], [8.748, 9.251, 8.22], [8.274, 3.358, 5.227], [9.363, 3.619, 7.666], [5.638, 2.512, 8.233], [3.995, 3.025, 11.831], [6.008, 10.01, 11.364], [9.462, 6.552, 14.8], [9.714, 4.002, 11.731], [4.597, 10.316, 5.668], [0.81, 0.624, 8.1], [6.348, 6.304, 8.974], [2.021, 1.154, 13.888], [0.574, 6.286, 15.265], [2.168, 0.381, 8.99], [7.698, 5.417, 8.969], [3.652, 7.732, 16.418], [0.733, 3.877, 12.212], [9.037, 5.194, 19.692], [5.798, 9.842, 15.25], [7.549, 3.766, 20.187], [2.126, 1.084, 23.394], [2.332, 9.978, 19.632], [2.23, 3.978, 17.979], [3.875, 7.483, 23.825], [3.875, 10.29, 23.766], [7.374, 10.292, 23.774], [7.376, 2.233, 23.824], [3.875, 5.04, 23.771], [9.522, 1.581, 18.84], [9.127, 6.707, 18.31], [7.127, 4.684, 15.603], [9.115, 5.087, 21.818], [0.359, 4.379, 20.049], [9.124, 7.808, 22.01], [9.124, 1.086, 23.396], [5.624, 10.335, 21.812], [8.869, 4.129, 17.954], [3.882, 8.947, 20.202], [7.68, 2.538, 18.465], [7.224, 1.596, 16.691], [2.125, 6.335, 23.398], [1.817, 6.833, 18.448], [4.292, 1.838, 16.469], [9.114, 10.336, 21.812], [1.26, 1.653, 16.843], [7.373, 5.042, 23.779], [5.624, 5.086, 21.817], [5.626, 1.085, 23.398], [7.07, 6.24, 19.672], [5.506, 10.322, 19.69], [3.802, 0.67, 19.013], [3.875, 2.231, 23.824], [0.376, 3.671, 22.298], [8.618, 5.617, 16.526], [2.407, 5.162, 19.486], [2.123, 5.082, 21.816], [8.906, 10.215, 15.052], [3.877, 8.92, 22.295], [2.126, 2.556, 22.006], [5.625, 7.808, 22.012], [2.122, 10.331, 21.811], [2.685, 2.958, 16.366], [7.383, 7.799, 18.48], [0.373, 10.29, 23.764], [0.376, 7.483, 23.824], [3.866, 3.812, 20.251], [7.091, 7.15, 16.62], [0.376, 8.92, 22.294], [6.008, 3.648, 18.008], [7.375, 3.676, 22.301], [9.04, 10.393, 19.666], [7.377, 7.484, 23.826], [3.876, 3.672, 22.298], [0.347, 9.512, 20.085], [5.811, 3.129, 15.78], [0.377, 2.231, 23.823], [9.124, 6.337, 23.401], [5.628, 2.558, 22.012], [7.085, 1.041, 19.658], [7.42, 10.153, 16.283], [5.626, 6.336, 23.402], [9.125, 2.56, 22.01], [0.374, 5.041, 23.769], [5.936, 9.42, 17.946], [5.53, 4.806, 19.621], [7.362, 9.052, 20.182], [2.125, 7.805, 22.008], [4.216, 6.056, 19.063], [7.375, 8.925, 22.298], [9.581, 7.765, 12.697], [4.075, 10.069, 16.517], [7.135, 6.865, 13.673], [0.368, 2.982, 18.19], [8.667, 9.458, 17.872], [6.393, 2.665, 11.824], [2.38, 2.691, 14.329], [5.457, 6.419, 14.992], [4.292, 4.424, 15.462], [6.93, 0.263, 12.479], [9.153, 0.586, 12.834], [10.024, 9.904, 11.345], [0.435, 0.931, 14.033], [0.479, 10.329, 15.979], [5.736, 0.569, 13.893], [6.021, 2.404, 13.988], [2.651, 4.51, 12.954], [8.888, 5.197, 12.53]]}, "run_times": ["melt and quench of 2 cells with the learned potential PET-MAD, 64 runs (162 atoms): 1,920 to 5,790 s each on 4 vCPUs (AMD EPYC, Intel Xeon).", "r²SCAN relaxation, 128 runs (162 atoms): 92 to 1,271 s each on 16 vCPUs (AMD EPYC, Intel Xeon).", "HSE06 single point, 4 runs (162 atoms): 438 to 804 s each on 16 vCPUs (AMD EPYC, Intel Xeon)."]}